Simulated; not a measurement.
{"formula": "BiS2", "space_group": "C2/m", "property": "point defect", "of": {"defect": "Br on S's site", "site": ["S", "4i", 0.1565, 0, 0.8409]}, "method": {"name": "r²SCAN+rVV10 supercell at one k-point, searched from several starting structures in PBEsol, corrected for its size, and set against HSE06's band edges", "program": "VASP 6.6.1, with our DFT code for the band edges and the permittivity, and pydefect 0.10.1 for the correction", "known_error": "Twenty donors' levels were 0.15 eV from measured ones on average, but the seven deeper than 0.1 eV were 0.4 off and the worst 1.4; formation energies were 0.5 eV off for Schottky and Frenkel pairs, nearly all in halides, and a like calculation of neutral oxygen vacancies was 0.8 eV off."}, "notes": ["Charges from +1 to −1 were calculated, in a supercell of 48 atoms whose images lie 10.0 Å apart. There, at one mean-value k-point, away from Γ, VASP relaxed 13 defect structures with PBEsol, and then, with r²SCAN+rVV10, the best at each charge that the defect held. A relaxation stops, often at its first step in the second functional, once it is predicted to gain under 4 meV more in the first or 8 meV in the second, and that gain is counted. One that runs out of steps may have up to 50 meV left. The size correction (after Kumagai and Oba) uses a static permittivity of 18 to 112 by axis. Of three sites it is on the one that is lowest at a charge of +1, by 0.42 and 0.94 eV in PBEsol. Its other charges were started only there, and on another site its levels may differ. Of the four sites that S has, only three were calculated.", "Only the nearest neighbours are listed, so longer bonds may be left out.", "The remaining notes are on the crystal's structure and ground state.", "Without spin–orbit coupling, the gap in r²SCAN+rVV10 of a compound of Pb, Bi or Po can be far wider than the real one, as it is in PbTe and Bi₂Te₃.", "With spin–orbit coupling a gap in r²SCAN+rVV10 is usually too narrow, so it needn't be nearer the real one than the gap without."], "values": {"host_band_gap_eV": 1.69, "stable_charges": [1, -1], "transition_levels": [{"charges": "+1/-1", "above_valence_band_eV": 1.27, "below_conduction_band_eV": 0.42}], "formation_energy_with_fermi_level_at_valence_band_top_eV": {"+1": -0.02, "0": 1.62, "-1": 2.52}, "formation_energy_with_fermi_level_in_mid_gap_eV": 0.83, "growth_for_these_energies": {"favours_the_defect": "most", "chemical_potentials_from_elements_at_0_K_eV": {"Br": -1.08, "S": 0.0}, "in_equilibrium_with": ["the phases into which the crystal would decompose, in its place", "Br₂ gas at 1000 K and 1 bar", "elemental S"]}, "capture_of_a_carrier": {"charge_before": -1, "captures": "hole", "zero_phonon_line_eV": 0.9, "relaxation_energy_eV": 0.48, "mean_phonon_energy_meV": 20, "huang_rhys_factor": 23.6, "classical_barrier_to_nonradiative_capture_eV": 0.09, "emission_peak_if_radiative_eV": 0.42, "emission_width_at_300_K_eV": 0.38}}, "structure": {"cell": {"a": 15.835, "b": 4.021, "c": 11.403, "beta": 127.46}, "sites": [["Bi", "4i", 0.1053, 0, 0.3844], ["Bi", "4i", 0.203, 0, 0.1047], ["S", "4i", 0.1565, 0, 0.8409], ["S", "4i", 0.2866, 0, 0.6509], ["S", "4i", 0.4229, 0, 0.4653], ["S", "4i", 0.4642, 0, 0.052]], "relaxed_in": "r²SCAN+rVV10", "starting_structure": "a calculated one from the Materials Project"}, "ground_state": {"method": "r²SCAN+rVV10", "program": "our DFT code", "energy_above_hull_meV_per_atom": 11, "magnetic_order": "none"}, "notes_on_the_results": {"notes": ["Aligned by the mean electrostatic potential, HSE06's valence-band top lies 0.27 eV below r²SCAN+rVV10's, and its conduction-band bottom 0.13 eV above r²SCAN+rVV10's, whose gap is 1.30 eV with the supercell's settings. These values leave out spin–orbit coupling, which narrows the ground state's gap by 0.40 eV. Unless it is said below, a deep level stays put while those edges move, so its depth changes by that edge's shift.", "The level (+1/−1) takes more than one electron at once (negative U), and there the charge 0 lies 0.37 eV higher.", "At a charge of +1, it has 4 Bi at 2.95 to 3.31 Å and 4 S at 3.41 to 3.48 Å, where S had 4 Bi at 2.63 to 3.29 Å and 4 S at 3.47 to 3.53 Å. At a charge of −1, it has 4 Bi at 2.98 to 3.23 Å and 4 S at 3.44 to 3.52 Å, where S had 4 Bi at 2.63 to 3.29 Å and 4 S at 3.47 to 3.53 Å.", "These energies put the crystal 11 meV per atom above its competing phases of other formulas, which is within the functional's error, so it is taken as level with them, which narrows the chemical potentials' range or fixes them.", "At a charge of −1 the defect can capture a hole from the valence-band top, which frees 0.90 eV. The atoms then move, by 5.3 amu^½ Å in mass-weighted distance, and give 0.48 eV to phonons, so the emission peaks at 0.42 eV. Of that relaxation, 0.03 eV is the correction for the cell's size, mostly for the ions' polarisation beyond it. The motion and its forces are only those within the cell. By the forces that set off that motion, the phonons' mean energy is 20 meV, and so the Huang–Rhys factor is 24. That makes the band 0.23 eV wide at half its height in the cold, and 0.38 eV at 300 K. The two states' parabolas cross 0.09 eV up, which is the classical barrier to capture without light. Any error in HSE06's gap passes into these energies. This capture is at the level (0/−1), 0.90 eV above the valence-band top and 0.79 eV below the conduction-band bottom. That isn't among the levels above, since the state at a charge of 0 misses being stable by 0.37 eV where it comes nearest. In that state, with one unpaired electron and 68% of the atoms' spin on two S, it has 4 Bi at 2.99 to 3.25 Å and 5 S at 3.42 to 3.64 Å, where S had 4 Bi at 2.63 to 3.29 Å and 5 S at 3.47 to 3.59 Å. Stiff modes rule the phonons' mean energy, so the Huang–Rhys factor is a lower bound. In our tests in GaN, this method's emission peaks were 0.15 to 0.9 eV too low.", "At a charge of −1 the extra electrons spread widely from each of the search's usual starting structures that settled in PBEsol, whose conduction band lies too low. So four distorted starting structures were relaxed again at a k-point where that band lies 0.36 eV higher. The lowest structure that kept those electrons localised was relaxed in r²SCAN+rVV10 at the usual k-point, and kept them there too.", "Br₂ is taken as no richer than at 1000 K and 1 bar, and all else is at 0 K. With the Fermi level less than 0.02 eV above the valence-band top its energy is below zero, so it would form until it had pushed the Fermi level back."]}, "run_times": {"this_property": ["Our DFT code, r²SCAN single point, 2 runs (12 atoms): 6 s (40 k-points) and 11 s (135 k-points) on 4 vCPUs.", "Our DFT code, r²SCAN single point with band energies, 3 runs (12 atoms, 40 k-points): from 6 s (bands at 63 k-points) to 8 s (bands at 87 k-points) on 16 vCPUs (AMD EPYC), summing to 21 s.", "Our DFT code, r²SCAN single point with band energies, 2 runs (12 atoms): 9 s (81 k-points, bands at 4 k-points) and 11 s (40 k-points, bands at 26 k-points) on 4 vCPUs (AMD EPYC).", "Our DFT code, HSE06 single point with band energies (12 atoms, 81 k-points, bands at 8 k-points): 4.2 min on 16 vCPUs (AMD EPYC).", "Our DFT code, r²SCAN DFPT Γ-point phonons, permittivity and Born charges with their ground state (12 atoms, 60 k-points, further k-points of its own for the field's response): 75 s on 16 vCPUs (AMD EPYC).", "Our DFT code, r²SCAN DFPT Γ-point phonons with their ground state (12 atoms, 240 k-points): 70 s on 16 vCPUs (AMD EPYC).", "pydefect, finite-size charge corrections, 17 runs: 2 to 3 s each on 4 vCPUs, summing to 35 s.", "Its runs, timed or not, include those on the perfect crystal, and any on an element, but not those behind its hull of competing phases."]}}